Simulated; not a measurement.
{"formula": "MnPt", "space_group": "P4/mmm", "property": "relaxed structure and ground state", "method": {"name": "BEEF-vdW", "program": "VASP 6.6.1", "in_general": "The crystal is relaxed with density functional theory in VASP, a plane-wave PAW code, using BEEF-vdW, a nonlocal van der Waals functional that was trained on molecules, solids and surfaces, with spin. DFT starts from a learned potential's guess (PET-MAD or PET-OMat) where that lies near the starting structure, and from the starting structure too where the guess goes far. A few collinear magnetic orders are tried wherever a moment survives, and the relaxation keeps the starting symmetry unless such an order lowers it. All this is at 0 K, for perfectly ordered crystals, without zero-point energy, spin–orbit coupling or a Hubbard U. VASP gives the energies, forces and stresses, and our own optimiser moves the atoms and the cell, with the stress corrected for the finite cutoff."}, "structure": {"cell": {"a": 2.852, "c": 3.716}, "sites": [["Mn", "1a", 0, 0, 0], ["Pt", "1d", 0.5, 0.5, 0.5]], "relaxed_in": "BEEF-vdW", "starting_structure": "a measured one from the Crystallography Open Database", "before_relaxation": {"space_group": "P4/mmm", "cell": {"a": 2.83, "c": 3.66}, "sites": [["Mn", "1a", 0, 0, 0], ["Pt", "1d", 0.5, 0.5, 0.5]]}}, "values": {"volume_Å3_per_atom": 15.11, "density_g_per_cm3": 13.74, "formation_energy_eV_per_atom": -0.556, "band_gap_eV": 0.0, "magnetic_order": "antiferromagnetic", "net_spin_moment_μB_per_formula_unit": 0.0, "largest_atomic_spin_moment_μB": 3.86}, "measured": ["Measured at an unlisted temperature: a = 2.830 Å and c = 3.660 Å (Philosophical Magazine, Serie 8 10, 291, 1964; COD 1523307). The relaxed volume is 3.1% larger."], "notes_on_the_results": {"notes": ["Relaxed MnPt: space group P4/mmm, 2 atoms in the primitive cell, 15.11 Å³ per atom, 13.74 g/cm³", "Neighbours: Mn has 8 Pt at 2.74 Å and 4 Mn at 2.85 Å [cuboctahedron]. Pt has 8 Mn at 2.74 Å and 4 Pt at 2.85 Å [cuboctahedron].", "Formation energy: −0.556 eV per atom, from α-Mn (space group I-43m, taken as ferrimagnetic, unlike the real metal) and fcc Pt (space group Fm-3m, ferromagnetic in BEEF-vdW, unlike the real metal).", "Magnetism: antiferromagnetic, with no net moment. Spins are opposed in all of the Mn–Mn pairs at 2.85 Å and in none at 3.72 Å. The spins form alternating (110) layers, 2.0 Å apart. The moments within atomic spheres, whose radii are about 0.4 of each atom's shortest bond and so grow with it, are Mn ±3.86 μB.", "This is the lowest state found from 14 collinear starts. On one structure close to the final one, rougher runs with fewer k-points give the states these energies in meV per Mn, by the share of Mn–Mn pairs that are opposed: this order (all at 2.85 Å and none at 3.72 Å), −293; all at 2.85 Å and all at 3.72 Å, −215; none at 2.85 Å and all at 3.72 Å, −49; half at 2.85 Å and all at 3.72 Å, −19.9; parallel, 0. With each relaxed and with the full k-points, this state lies 230 meV per Mn below parallel spins.", "Band gap (BEEF-vdW): none, so it is a metal. Its electrons could fill whole bands, but these overlap the next by at least 1.74 eV. The density of states at the Fermi level, averaged over about 0.1 eV, is 0.13 per eV per atom."]}, "run_times": {"this_calculation": ["VASP, BEEF-vdW single point, 23 runs (spin-polarised, light settings): from 19 s (2 atoms, 150 k-points) to 4.8 min (8 atoms, 384 k-points) on 16 vCPUs, summing to 23 min.", "The learned potential PET-OMat, finite-difference Hessian to precondition DFT's relaxation, 7 runs: from 8 s to 12 s (both of those: 4 atoms) on 4 vCPUs (Intel Xeon), summing to 68 s.", "VASP, BEEF-vdW relaxation, 7 runs (spin-polarised): from 2.7 min (2 atoms, 1,536 k-points, 4 steps) to 11 min (4 atoms, 300 k-points, 13 steps) on 16 vCPUs, summing to 40 min.", "VASP, BEEF-vdW single point with band energies (4 atoms, 1,764 k-points, bands at 183 k-points, spin-polarised): 2.8 min on 16 vCPUs (AMD EPYC).", "Together these used 18 vCPU-hours."]}}